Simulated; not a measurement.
{"series": "H on the dangling bonds in a stack of Al₂O₃ on 4H-SiC(0001)", "what_changes": "the site", "about": "These values are gathered from the members' own records, and the series may have further members that aren't given here. A pair of members is compared in the methods that have both. The methods disagree on it if two put it in opposite orders, each by more than any stated margin, and it's otherwise too close to tell if one is within that margin. Signs are counted likewise. A percentage is null where the mean size is within the margin. Agreement between methods doesn't show that they're right.", "quantities": [{"quantity": "the binding energy against the free atoms or radicals, in eV, with the Fermi level at mid-gap in 4H-SiC", "methods_and_checks": ["Plane-wave PAW DFT, with waves that fade out about a cutoff of 510 eV and end at 561, the one k-point (¼, ¼, ¼) and 0.01 eV of Gaussian smearing. The meta-GGA r²SCAN and the screened hybrid HSE06 each relaxed all the atoms, at a fixed lattice. The learned potential PET-MAD proposed the forms. Each defect is in its lowest held charge, and a group such as OH is whole unless a note says otherwise. A layer's band edges are calculated apart, in the same functional on a k-mesh, and lined up by the potential at its inner atoms. They are the bulk material's, and lack a thin layer's confinement, though a monolayer's are those of the lone sheet. A crystal's have r²SCAN's shift from spin–orbit coupling, which nothing else has, and a glass's lie in the tails of its bands. Against 10 measured activation energies of H₂'s reaction with dangling bonds and of the H's loss, with zero-point terms, HSE06 was 0.35 eV off on average (16% of their size). That missed our marks, but beat predicting no change between like cases. The others' mean misses were: HISS 0.36 eV (17%), r²SCAN 0.39 eV (18%). At the Si and Ge of a channel, its barriers counted from H₂ in the gas were on average 0.33 eV too low (21%), and its energies to free an H atom 0.48 eV too high (18%). Some of the measured barriers count from H₂ dissolved in the oxide, which could move that first error by 0.1 eV (6%) either way. Those are all in Si, SiGe, SiC or SiO₂, and no other material's, passivant's or step's energy was checked. r²SCAN's anharmonic X–H stretches were on average 2.6% from 12 measured ones, some of them on free surfaces. That failed our check, as it did no better between like cases than predicting no change. Against 10 measured levels of dangling bonds at Si and SiC under SiO₂, HSE06 was 0.58 eV off on average (28% of the gap). That failed our check, as it did no better between like cases than predicting no change. On Si its +1/0 levels were on average 0.31 eV too low (28%), and its 0/−1 levels 0.13 eV too high (12%). On SiC those of a C adatom over a second-layer C, which may not be the measured centre, were 2.01 eV too high (62%). On the hollow site, which was tried afterwards, its +1/0 level was 0.43 eV too low (13%), and its 0/−1 level 0.92 eV too high (28%). Against 46 measured levels of main-group defects in bulk crystals, placed in the middle of such stacks' channels, HSE06 gave a value for 43, and was 0.13 eV off on average (7% of the gap). That missed our marks, but beat predicting no change between like cases. Against 24 measured levels of transition metals placed likewise, HSE06 was 0.18 eV off on average (13% of the gap). That passed our check. Against 9 measured levels in insulators, which are less surely assigned, HSE06 gave a value for 7, and was 0.54 eV off on average (8% of the insulator's calculated gap), mostly too low. That missed our marks, but beat predicting no change between like cases. Against 36 measured valence offsets at insulators, HSE06 was 0.73 eV off on average (36% of their size), mostly too low. That missed our marks, but beat predicting no change between like cases. HSE06's isotropic hyperfine couplings were a median of 22% from 9 measured ones. That missed our marks, but beat predicting no change between like cases. For Al₂O₃ on 4H-SiC(0001), the HSE06 barrier for holes from 4H-SiC into amorphous Al₂O₃, at its (0001) face, is 0.25 eV (14%) under one laboratory's measurement. For Al₂O₃ on 4H-SiC(0001), the HSE06 barrier for electrons from 4H-SiC into amorphous Al₂O₃, at its (0001) face, is 0.89 eV (57%) under one laboratory's measurement. On Al₂O₃ on 4H-SiC(0001): The disorder of so small a cell leaves a built-in field of about 0.9 V/nm in the film, in HSE06, which shifts its levels with depth."], "members": [{"member": "a dangling bond on C, backed by three Si, at H169, 1.0 Å into the 4H-SiC from interface 2, the C face, (000-1), of 4H-SiC under Al₂O₃", "note": "At mid-gap HSE06 has the charge −1 when bare, and 0 with the passivant. With the passivant: In r²SCAN charge 0 lies 0.38 eV lower, by its relaxation alone, once the clean stack itself has rebonded, which isn't counted here.", "HSE06": 4.1, "HISS": 4.28, "r²SCAN": 3.94}, {"member": "a dangling bond on C, backed by three Si, at H172, 1.1 Å into the 4H-SiC from interface 2, the C face, (000-1), of 4H-SiC under Al₂O₃", "note": "At mid-gap HSE06 has the charge −1 when bare, and 0 with the passivant.", "HSE06": 3.91, "HISS": 4.12, "r²SCAN": 3.79}, {"member": "a dangling bond on Si, backed by three C, at H151, 0.9 Å into the 4H-SiC from interface 1, the Si face, (0001), of 4H-SiC under Al₂O₃", "note": "At mid-gap HSE06 has the charge +1 when bare, and 0 with the passivant.", "HSE06": 3.65, "HISS": 3.7, "r²SCAN": 3.77}, {"member": "a dangling bond on Si, backed by three C, at H158, 0.9 Å into the 4H-SiC from interface 1, the Si face, (0001), of 4H-SiC under Al₂O₃", "note": "At mid-gap HSE06 has the charge +1 when bare, and 0 with the passivant.", "HSE06": 3.81, "HISS": 3.83, "r²SCAN": 3.93}], "agreement": {"margin": 0.05, "all methods": {"on_each_member's_sign": {"agree": 4, "disagree": 0}, "on_each_pair's_order": {"agree": 3, "disagree": 1, "too_close_to_tell": 2}}, "HISS against HSE06": {"on_each_member's_sign": {"agree": 4, "disagree": 0}, "on_each_pair's_order": {"agree": 6, "disagree": 0}, "mean_difference": 0.115, "mean_absolute_difference_as_percent_of_the_mean_size": 3.0, "mean_absolute_difference_in_changes_between_members_as_percent_of_their_mean_size": 48.3}, "r²SCAN against HSE06": {"on_each_member's_sign": {"agree": 4, "disagree": 0}, "on_each_pair's_order": {"agree": 3, "disagree": 1, "too_close_to_tell": 2}, "mean_difference": -0.01, "mean_absolute_difference_as_percent_of_the_mean_size": 3.4, "mean_absolute_difference_in_changes_between_members_as_percent_of_their_mean_size": 74.5}}}, {"quantity": "the energy that passivation takes up, in eV, with atoms exchanged with their elements and the Fermi level at mid-gap in 4H-SiC", "methods_and_checks": ["Plane-wave PAW DFT, with waves that fade out about a cutoff of 510 eV and end at 561, the one k-point (¼, ¼, ¼) and 0.01 eV of Gaussian smearing. The meta-GGA r²SCAN and the screened hybrid HSE06 each relaxed all the atoms, at a fixed lattice. The learned potential PET-MAD proposed the forms. Each defect is in its lowest held charge, and a group such as OH is whole unless a note says otherwise. A layer's band edges are calculated apart, in the same functional on a k-mesh, and lined up by the potential at its inner atoms. They are the bulk material's, and lack a thin layer's confinement, though a monolayer's are those of the lone sheet. A crystal's have r²SCAN's shift from spin–orbit coupling, which nothing else has, and a glass's lie in the tails of its bands. Against 10 measured activation energies of H₂'s reaction with dangling bonds and of the H's loss, with zero-point terms, HSE06 was 0.35 eV off on average (16% of their size). That missed our marks, but beat predicting no change between like cases. The others' mean misses were: HISS 0.36 eV (17%), r²SCAN 0.39 eV (18%). At the Si and Ge of a channel, its barriers counted from H₂ in the gas were on average 0.33 eV too low (21%), and its energies to free an H atom 0.48 eV too high (18%). Some of the measured barriers count from H₂ dissolved in the oxide, which could move that first error by 0.1 eV (6%) either way. Those are all in Si, SiGe, SiC or SiO₂, and no other material's, passivant's or step's energy was checked. r²SCAN's anharmonic X–H stretches were on average 2.6% from 12 measured ones, some of them on free surfaces. That failed our check, as it did no better between like cases than predicting no change. Against 10 measured levels of dangling bonds at Si and SiC under SiO₂, HSE06 was 0.58 eV off on average (28% of the gap). That failed our check, as it did no better between like cases than predicting no change. On Si its +1/0 levels were on average 0.31 eV too low (28%), and its 0/−1 levels 0.13 eV too high (12%). On SiC those of a C adatom over a second-layer C, which may not be the measured centre, were 2.01 eV too high (62%). On the hollow site, which was tried afterwards, its +1/0 level was 0.43 eV too low (13%), and its 0/−1 level 0.92 eV too high (28%). Against 46 measured levels of main-group defects in bulk crystals, placed in the middle of such stacks' channels, HSE06 gave a value for 43, and was 0.13 eV off on average (7% of the gap). That missed our marks, but beat predicting no change between like cases. Against 24 measured levels of transition metals placed likewise, HSE06 was 0.18 eV off on average (13% of the gap). That passed our check. Against 9 measured levels in insulators, which are less surely assigned, HSE06 gave a value for 7, and was 0.54 eV off on average (8% of the insulator's calculated gap), mostly too low. That missed our marks, but beat predicting no change between like cases. Against 36 measured valence offsets at insulators, HSE06 was 0.73 eV off on average (36% of their size), mostly too low. That missed our marks, but beat predicting no change between like cases. HSE06's isotropic hyperfine couplings were a median of 22% from 9 measured ones. That missed our marks, but beat predicting no change between like cases. For Al₂O₃ on 4H-SiC(0001), the HSE06 barrier for holes from 4H-SiC into amorphous Al₂O₃, at its (0001) face, is 0.25 eV (14%) under one laboratory's measurement. For Al₂O₃ on 4H-SiC(0001), the HSE06 barrier for electrons from 4H-SiC into amorphous Al₂O₃, at its (0001) face, is 0.89 eV (57%) under one laboratory's measurement. On Al₂O₃ on 4H-SiC(0001): The disorder of so small a cell leaves a built-in field of about 0.9 V/nm in the film, in HSE06, which shifts its levels with depth."], "members": [{"member": "a dangling bond on C, backed by three Si, at H169, 1.0 Å into the 4H-SiC from interface 2, the C face, (000-1), of 4H-SiC under Al₂O₃", "note": "At mid-gap HSE06 has the charge −1 when bare, and 0 with the passivant. With the passivant: In r²SCAN charge 0 lies 0.38 eV lower, by its relaxation alone, once the clean stack itself has rebonded, which isn't counted here.", "HSE06": -1.83, "HISS": -2.02, "r²SCAN": -1.6}, {"member": "a dangling bond on C, backed by three Si, at H172, 1.1 Å into the 4H-SiC from interface 2, the C face, (000-1), of 4H-SiC under Al₂O₃", "note": "At mid-gap HSE06 has the charge −1 when bare, and 0 with the passivant.", "HSE06": -1.65, "HISS": -1.86, "r²SCAN": -1.46}, {"member": "a dangling bond on Si, backed by three C, at H151, 0.9 Å into the 4H-SiC from interface 1, the Si face, (0001), of 4H-SiC under Al₂O₃", "note": "At mid-gap HSE06 has the charge +1 when bare, and 0 with the passivant.", "HSE06": -1.39, "HISS": -1.44, "r²SCAN": -1.43}, {"member": "a dangling bond on Si, backed by three C, at H158, 0.9 Å into the 4H-SiC from interface 1, the Si face, (0001), of 4H-SiC under Al₂O₃", "note": "At mid-gap HSE06 has the charge +1 when bare, and 0 with the passivant.", "HSE06": -1.55, "HISS": -1.57, "r²SCAN": -1.59}], "agreement": {"margin": 0.05, "all methods": {"on_each_member's_sign": {"agree": 4, "disagree": 0}, "on_each_pair's_order": {"agree": 3, "disagree": 1, "too_close_to_tell": 2}}, "HISS against HSE06": {"on_each_member's_sign": {"agree": 4, "disagree": 0}, "on_each_pair's_order": {"agree": 6, "disagree": 0}, "mean_difference": -0.118, "mean_absolute_difference_as_percent_of_the_mean_size": 7.3, "mean_absolute_difference_in_changes_between_members_as_percent_of_their_mean_size": 50.0}, "r²SCAN against HSE06": {"on_each_member's_sign": {"agree": 4, "disagree": 0}, "on_each_pair's_order": {"agree": 3, "disagree": 1, "too_close_to_tell": 2}, "mean_difference": 0.085, "mean_absolute_difference_as_percent_of_the_mean_size": 7.8, "mean_absolute_difference_in_changes_between_members_as_percent_of_their_mean_size": 73.2}}}]}